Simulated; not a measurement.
{"formula": "WPdPt6", "space_group": "P4/mmm", "property": "optical response and colour of a metal", "method": {"name": "r²SCAN", "program": "dft", "known_error": "In our tests on 21 metals, its reflectance near 633 nm missed the measured one by 4 percentage points in the median, but by 19 to 28 in copper, TiN and AuAl₂, and in an earlier test by 38 in VN."}, "notes": ["The spectrum is that of independent particles, without local fields or spin–orbit coupling. The free electrons' damping isn't calculated, but taken as 0.1 eV. The transitions between bands are smeared by 0.1 eV, and their lifetimes, which would smooth peaks and dips, are left out.", "A reflectance is a flat surface's at normal incidence, and the colour is that of its mirror reflection in daylight. They and ε are means over polarisations. The film is free-standing and has that mean ε, and the sunlight is AM1.5G. The sphere is far smaller than the wavelength, and a value for a range is a mean over photon energy.", "The lowest plasmon is taken as the first energy at which ε₁ rises through zero with an ε₂ under 2, or under 5 if that zero is sharp."], "structure": {"cell": {"a": 3.94, "c": 7.839}, "sites": [["W", "1a", 0, 0, 0], ["Pd", "1b", 0, 0, 0.5], ["Pt", "1c", 0.5, 0.5, 0], ["Pt", "1d", 0.5, 0.5, 0.5], ["Pt", "4i", 0, 0.5, 0.2411]], "relaxed_in": "r²SCAN", "starting_structure": "a calculated one from the Alexandria database"}, "values": {"unscreened_plasma_energy_of_free_electrons_eV": 4.48, "least_unscreened_plasma_energy_over_polarisations_eV": 2.83, "polarisation_of_plasmon_and_onset": "across c", "lowest_plasmon_eV": null, "interband_onset_eV": null, "reflectance_percent": {"450 nm": 69, "550 nm": 69, "633 nm": 72, "650 nm": 73}, "permittivity_at_633_nm": {"ε1": -19, "ε2": 38}, "interband_ε2": {"0.5 eV": 97, "0.75 eV": 68, "1 eV": 65, "1.25 eV": 72, "1.5 eV": 75, "2 eV": 36, "3 eV": 18, "5 eV": 6.1}, "plasmonic_quality_−ε1/ε2_at_633_nm": 0.5, "colour_CIELAB": {"L*": 87, "a*": 1, "b*": 1, "C*": 2}, "sunlight_absorbed_by_an_opaque_piece_percent": 29, "daylight_through_a_10_nm_film_percent": 11, "width_of_hyperbolic_range_eV": 0.0, "absorption_of_a_small_sphere_in_water_um2_per_um3": {"400 to 700 nm": 9.0, "700 to 1350 nm": 2.0}, "mean_interband_ε2_from_800_to_2500_nm": 74}, "ground_state": {"method": "r²SCAN", "program": "dft", "energy_above_hull_meV_per_atom": 5, "magnetic_order": "none"}, "notes_on_the_results": {"notes": ["The free electrons' plasma energy is 4.48 eV (5.1 across c and 2.8 along c). The plasmon is given for light polarised across c, where the crystal conducts best. That polarisation's ε₁ first rises through zero at 1.14 eV, but with an ε₂ of 66 that is too damped to count as a plasmon. That polarisation has no plasmon up to 24 eV.", "Up to 8 eV, the mean ε₂ of the transitions between bands has a local peak of 90 at 1.4 eV. For light polarised across c, the ε₂ of the transitions between bands is already over 1 at 0.3 eV, the lowest energy that is looked at, so no onset is given.", "At 633 nm, depending on the polarisation, it reflects 71% across c and 75% along c, a contrast of 3 points by the unrounded values.", "The absorption of a small sphere of it in water has no strong, clear peak between 0.5 and 5 eV, but rises to 84 μm² per μm³ by 5 eV. The sphere's plasmon needs ε₁ near −3.5 and a small ε₂.", "From 0.3 eV, the lowest energy that is looked at, to 1.13 eV, ε₁ is negative for one polarisation and positive for another, and that is the widest of several such stretches. But to count as hyperbolic it has to be larger in size than ε₂ in both, and no such range is 0.05 eV wide. Within that stretch it comes nearest at 0.42 eV, where ε is −62 + 138i across c and 38 + 84i along c."]}, "run_times": {"this_property": ["r²SCAN single point with independent-particle optics (8 atoms, 486 k-points, 149 bands, k·p interpolation between the k-points): 2.1 min on 4 vCPUs (AMD EPYC)."]}}